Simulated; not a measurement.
{"formula": "Ba4SnSb4", "space_group": "P4_2/nmc", "property": "relaxed structure and formation energy", "method": {"name": "r²SCAN+rVV10", "program": "dft", "known_error": "On compounds with a large volume per atom in our tests, it missed measured formation enthalpies by 0.06 eV per atom and volumes by 1.7% on average. Its competing phases and elements may have used one too. Put on one zero, their energies agreed within 0.13 meV per atom in nine of ten, but about one magnetic run in fifty ended in another state."}, "notes": ["A learned potential took the relaxation's first steps, and DFT finished it. No distortion of lower symmetry was looked for, except any that an order of spins or orbitals brings, so the crystal may be unstable against one.", "The values with spin–orbit coupling rest on a further run, with no atom moved. All the others leave it out.", "The hull is built from a list of measured and predicted phases of these elements, in the same method. Most of those were relaxed by a learned potential and then loosely by DFT, which in a few left the potential's cell as it was.", "The formation energy is relative to bcc Ba, grey Sn and rhombohedral Sb.", "Our list of phases has no other structure of this formula, so none was compared.", "With spin–orbit coupling a gap in r²SCAN+rVV10 is usually too narrow, so it needn't be nearer the real one than the gap without."], "caution": "Some of these results are doubtful; see the notes after them.", "values": {"formation_energy_eV_per_atom": -1.084, "energy_above_hull_meV_per_atom": 16, "cohesive_energy_eV_per_atom": 3.7, "band_gap_eV": 0.13, "gap_is_direct": true, "least_direct_gap_eV": 0.13, "density_g_per_cm3": 5.19, "volume_Å3_per_atom": 41.07, "magnetic_order": "none", "formation_energy_with_spin_orbit_eV_per_atom": -1.087, "band_gap_with_spin_orbit_eV": 0.0, "dimensions_of_bonding": 3, "is_polar": false, "nearest_neighbours_Å": {"Sn–Sb": 2.83, "Ba–Sn": 3.5}, "neighbours": {"Ba": "1 Sn at 3.50 Å and 6 Sb at 3.52 to 3.82 Å", "Sn": "4 Sb at 2.83 Å and 4 Ba at 3.50 Å", "Sb": "1 Sn at 2.83 Å and 6 Ba at 3.52 to 3.82 Å"}, "lowest_mixture_of_other_formulas": [{"formula": "Ba5Sn2Sb6", "space_group": "Pbam", "share_of_atoms": 0.619, "formation_energy_eV_per_atom": -0.99, "structure_is_by_analogy": true}, {"formula": "Ba5Sb4", "space_group": "Cmce", "share_of_atoms": 0.357, "formation_energy_eV_per_atom": -1.316, "structure_is_from": "the Materials Project"}, {"formula": "BaSn2", "space_group": "P-3m1", "share_of_atoms": 0.024, "formation_energy_eV_per_atom": -0.726, "structure_is_from": "the Materials Project"}], "energy_above_that_mixture_meV_per_atom": 16}, "structure": {"origin_choice": 2, "cell": {"a": 10.052, "c": 7.316}, "sites": [["Ba", "8g", 0.25, 0.0156, 0.5587], ["Sn", "2a", 0.75, 0.25, 0.75], ["Sb", "8g", 0.25, 0.5144, 0.0378]], "relaxed_in": "r²SCAN+rVV10", "before_relaxation": {"source": "a calculated one from the Alexandria database", "space_group": "P4_2/nmc", "origin_choice": 2, "cell": {"a": 10.146, "c": 7.416}, "sites": [["Ba", "8g", 0.25, 0.0148, 0.5595], ["Sn", "2a", 0.75, 0.25, 0.75], ["Sb", "8g", 0.25, 0.5136, 0.0366]]}}, "notes_on_the_results": {"notes": ["With a gap as narrow as this crystal's, r²SCAN+rVV10 can put the wrong valley lowest, as it does in Ge.", "The relaxed crystal is itself among the listed phases, one from Alexandria.", "No moments survive from a start with parallel spins.", "The band gap is direct, at Γ.", "With spin–orbit coupling any gap is at most 0.04 eV.", "In r²SCAN+rVV10, a gap as narrow as this crystal's is often half the real one, or less."]}, "run_times": {"relaxation_and_ground_state": ["The learned potential PET-MAD, first guess at the structure, which DFT may not use (18 atoms): 16 s on 4 vCPUs (AMD EPYC).", "r²SCAN+rVV10 single point (18 atoms, 3×3×3 k-mesh, spin-polarised): 13 s on 16 vCPUs (AMD EPYC).", "r²SCAN+rVV10 single point, 3 runs (18 atoms, 16 k-points): from 18 s (light settings) to 32 s (spin-polarised, light settings) on 4 vCPUs (AMD EPYC), summing to 71 s.", "r²SCAN+rVV10 relaxation, 2 runs (18 atoms): 9 s (54 k-points, 2 steps) and 15 s (24 k-points, 5 steps) on 16 vCPUs (AMD EPYC).", "r²SCAN+rVV10 single point with band energies (18 atoms, 45 k-points, bands at 38 k-points): 19 s on 16 vCPUs (AMD EPYC).", "r²SCAN+rVV10 single point with band energies (18 atoms, 45 k-points, bands at 3 k-points): 27 s on 4 vCPUs (AMD EPYC).", "r²SCAN+rVV10+SOC single point with band energies (18 atoms, 16 k-points, bands at 9 k-points): 29 s on 16 vCPUs (AMD EPYC).", "Together these used 30 vCPU-minutes."]}}